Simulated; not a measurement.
{"formula": "Ti2Se", "space_group": "C2/m", "property": "magnetic ground state among collinear orders", "method": {"name": "r²SCAN", "program": "dft", "known_error": "On metals with no moment on V to Ni or in an f shell in our tests, it told rightly whether a magnet has a net moment or is an antiferromagnet in 4 of 7, gave moments to 7 of 18 that have no magnetic order, and made weak magnets' moments several times too large. Its competing phases and elements may have used any of our builds. Put on one zero, their energies agreed within 0.13 meV per atom in nine of ten, but about one magnetic run in fifty ended in another state."}, "notes": ["The moments are spins alone, and a site's is that within a sphere whose radius is about 0.4 of its atom's shortest bond.", "A label such as Ti1 counts that element's sites, in the structure's order.", "r²SCAN can give a metal moments that are too large, or that the real one lacks, and can choose the wrong order."], "caution": "Some of these results are doubtful; see the notes after them.", "values": {"magnetic_order": "antiferromagnetic", "kind_of_order_is_decided_in_this_method": false, "net_moment_μB_per_formula_unit": 0.0, "site_moments_μB": {"Ti1": [0.03, -0.03], "Ti2": [0.4, -0.4], "Ti3": [0.68, -0.68], "Ti4": [0.74, -0.74]}, "list_of_orders": [{"order": "the ground state's order (spins opposed in half of the Ti3–Ti3 pairs at 2.72 Å, half of the Ti3–Ti4 pairs at 2.89 Å, all of the Ti2–Ti3 pairs at 4.69 Å, half of the Ti2–Ti4 pairs at 4.87 Å, half at 5.03 Å and none of the Ti4–Ti4 pairs at 6.84 Å)", "energy_meV_per_magnetic_atom": -4.2}, {"order": "spins opposed in half of the Ti3–Ti3 pairs at 2.72 Å, half of the Ti3–Ti4 pairs at 2.89 Å, none of the Ti2–Ti3 pairs at 4.69 Å, half of the Ti2–Ti4 pairs at 4.87 Å, half at 5.03 Å and all of the Ti4–Ti4 pairs at 6.84 Å", "energy_meV_per_magnetic_atom": -3.2}, {"order": "spins opposed in none of the Ti3–Ti3 pairs at 2.72 Å, none of the Ti3–Ti4 pairs at 2.89 Å and all of the Ti4–Ti4 pairs at 6.84 Å (0.3 to 0.6 μB on only half of the Ti)", "energy_meV_per_magnetic_atom": -2.3}, {"order": "spins opposed in all of the Ti3–Ti3 pairs at 2.72 Å, all of the Ti1–Ti4 pairs at 2.79 Å, none of the Ti3–Ti4 pairs at 2.89 Å, none of the Ti2–Ti3 pairs at 4.69 Å, all of the Ti1–Ti2 pairs at 4.73 Å, none of the Ti2–Ti4 pairs at 4.87 Å, all at 5.03 Å and all of the Ti4–Ti4 pairs at 6.84 Å (0.2 to 0.5 μB on Ti)", "energy_meV_per_magnetic_atom": -0.2}, {"order": "parallel spins (0.2 to 0.6 μB on only 3/4 of the Ti)", "energy_meV_per_magnetic_atom": 0}]}, "structure": {"cell": {"a": 13.922, "b": 3.445, "c": 9.168, "beta": 90.38}, "sites": [["Ti", "4i", 0.0812, 0, 0.4128], ["Ti", "4i", 0.2101, 0, 0.1226], ["Ti", "4i", 0.2632, 0, 0.6159], ["Ti", "4i", 0.404, 0, 0.3471], ["Se", "4i", 0.1519, 0, 0.8558], ["Se", "4i", 0.421, 0, 0.7987]], "relaxed_in": "r²SCAN", "starting_structure": "a calculated one from the Alexandria database"}, "ground_state": {"method": "r²SCAN", "program": "dft", "energy_above_hull_meV_per_atom": 31}, "notes_on_the_results": {"notes": ["By their coarse meshes of k-points, the list's energies can be several meV off.", "The crystal lies 31 meV per atom above another structure of this formula, a measured one (COD 8103791) in space group Pnnm.", "The magnetic order is undecided, since the lowest states are too close to rank with confidence. One of them has a net moment of 0.4 μB per formula unit, and the values are for another. Spins are opposed in half of the Ti3–Ti3 pairs at 2.76 Å and in half of the Ti3–Ti4 pairs at 2.92 Å.", "This is the lowest state found from 26 collinear starts. The list's distances and energies, per magnetic atom, are from rougher runs with fewer k-points, on the structure relaxed from parallel spins. With the two compared states relaxed and with the full k-points, this state lies 11.0 meV per magnetic atom below parallel spins. The list leaves out further states, from −2.1 up. The atoms that count as magnetic here are 3/4 of the Ti.", "In its magnetic order, a distortion strains the crystal by up to 0.3% and shifts atoms by up to 0.02 Å, which is averaged out in the structure that is given."]}}